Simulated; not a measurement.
{"formula": "Co2ZnAl", "space_group": "Fm-3m", "property": "optical response and colour of a metal", "method": {"name": "r²SCAN", "program": "dft", "known_error": "In our tests on 21 metals, its reflectance near 633 nm missed the measured one by 4 percentage points in the median, but by 19 to 28 in copper, TiN and AuAl₂, and in an earlier test by 38 in VN."}, "notes": ["The spectrum is that of independent particles, without local fields or spin–orbit coupling. The free electrons' damping isn't calculated, but taken as 0.1 eV. The transitions between bands are smeared by 0.1 eV, and their lifetimes, which would smooth peaks and dips, are left out.", "A reflectance is a flat surface's at normal incidence, and the colour is that of its mirror reflection in daylight. They and ε are means over polarisations. The film is free-standing and has that mean ε, and the sunlight is AM1.5G. The sphere is far smaller than the wavelength, and a value for a range is a mean over photon energy.", "These are the figures of the magnetic order that is given, and can change much with that order. The plasma energy and colour can be far off if the moments are false. Its magnetic order, with its orbitals, has less symmetry than the structure, and so adds to any difference between polarisations. Domains, or warmth, would average that part out.", "The lowest plasmon is taken as the first energy at which ε₁ rises through zero with an ε₂ under 2, or under 5 if that zero is sharp. The strongest peak of energy loss can lie far higher. Over 8 eV ε₁ often grazes zero, so the plasmon can be many eV wide, and another zero could have counted. Its energy hasn't been tested against measurement.", "The remaining notes are on the crystal's structure and ground state.", "r²SCAN puts the magnetic metals Cr, Fe and Co too low in energy beside many of their compounds, so one that has been made can seem unstable, most of all where that element is among its competing phases.", "r²SCAN can give a metal moments that are too large, or that the real one lacks, and can choose the wrong order."], "structure": {"cell": {"a": 5.685}, "sites": [["Co", "8c", 0.25, 0.25, 0.25], ["Zn", "4a", 0, 0, 0], ["Al", "4b", 0.5, 0.5, 0.5]], "relaxed_in": "r²SCAN", "starting_structure": "a calculated one from the Alexandria database"}, "values": {"unscreened_plasma_energy_of_free_electrons_eV": 4.49, "polarisation_of_plasmon_and_onset": "in the direction in which the crystal conducts best", "lowest_plasmon_eV": 18.6, "interband_onset_eV": null, "reflectance_percent": {"450 nm": 48, "550 nm": 53, "633 nm": 57, "650 nm": 57}, "permittivity_at_633_nm": {"ε1": -4.7, "ε2": 16}, "interband_ε2": {"0.5 eV": 42, "0.75 eV": 35, "1 eV": 30, "1.25 eV": 30, "1.5 eV": 23, "2 eV": 16, "3 eV": 8.8, "5 eV": 15}, "plasmonic_quality_−ε1/ε2_at_633_nm": 0.29, "colour_CIELAB": {"L*": 77, "a*": 4, "b*": 6, "C*": 7}, "sunlight_absorbed_by_an_opaque_piece_percent": 42, "daylight_through_a_10_nm_film_percent": 33, "width_of_hyperbolic_range_eV": null, "absorption_of_a_small_sphere_in_water_um2_per_um3": {"400 to 700 nm": 22, "700 to 1350 nm": 5.8}, "mean_interband_ε2_from_800_to_2500_nm": 33}, "ground_state": {"method": "r²SCAN", "program": "dft", "energy_above_hull_meV_per_atom": 96, "magnetic_order": "antiferromagnetic"}, "notes_on_the_results": {"notes": ["The free electrons' plasma energy is 4.49 eV (5.0 at 35° from a, 5.0 at 45° from c and 3.3 at 55° from a). The plasmon is given for light polarised in the direction in which the crystal conducts best. That polarisation's ε₁ first rises through zero at 3.45 eV, but with an ε₂ of 6.9 that is too damped to count as a plasmon. The lowest zero that is sharp, or has little loss, is the plasmon at 18.60 eV.", "Up to 8 eV, the mean ε₂ of the transitions between bands has local peaks of 47 at 0.6 eV, 16 at 5.0 eV and 8.8 at 6.7 eV. For light polarised in the direction in which the crystal conducts best, the ε₂ of the transitions between bands is already over 1 at 0.3 eV, the lowest energy that is looked at, so no onset is given. A clear window, in which it stays under 1 just above the plasmon, is looked for only where the plasmon lies under 5 eV.", "At 633 nm, by axis, ε is −9.4 + 18i at 55° from c, −2.4 + 16i at 45° from b and −2.4 + 16i at 35° from c. Depending on the polarisation, the reflectance runs from 53 to 64%, a contrast of 11 points.", "Between 0.5 and 5 eV, a small sphere of it in water absorbs with its most prominent peak at 3.57 eV, where its cross-section for each volume is 43 μm² per μm³ and ε is 0.41 + 6.3i for the polarisation that absorbs most. The sphere's plasmon needs ε₁ near −3.5 and a small ε₂.", "From 0.38 eV to 0.60 eV, ε₁ is negative for one polarisation and positive for another, and that is the widest of several such stretches. But to count as hyperbolic it has to be larger in size than ε₂ in both, and no such range is 0.05 eV wide. Within that stretch it comes nearest at 0.44 eV, where ε is −87 + 49i at 44° from b and 28 + 63i at 55° from b.", "The order of its spins splits polarisations that the structure makes alike, so its contrast between polarisations and any hyperbolic range may owe something to that order, and aren't given as values."]}, "run_times": {"this_property": ["r²SCAN single point with independent-particle optics (8 atoms, 2,916 k-points, 101 bands, k·p interpolation between the k-points, spin-polarised): 85 s on 16 vCPUs (Intel Xeon)."]}}